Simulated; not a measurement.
{"formula": "CoSc6Te5", "space_group": "C2/m", "property": "magnetic moments under pressure", "method": {"name": "r²SCAN+rVV10, from cells of slightly less and more volume with the shape and atoms relaxed, at 0 K", "program": "dft", "known_error": "In our tests of r²SCAN on three strongly magnetic metals, the net moment's fall with pressure was within 12% of the measured one in two of them, but three times too small in YFe₂, and in 29 crystals whose d ln m/d ln V was 1 or more, another meta-GGA found no magnetic order in half, and typically differed by a factor of two in the rest."}, "notes": ["The values leave out spin–orbit coupling.", "The remaining notes are on the crystal's structure and ground state.", "r²SCAN+rVV10 can give a metal moments that are too large, or that the real one lacks, and can choose the wrong order."], "caution": "Some of these results are doubtful; see the notes after them.", "structure": {"cell": {"a": 7.139, "b": 12.402, "c": 7.092, "beta": 109.94}, "sites": [["Co", "2a", 0, 0, 0], ["Sc", "4i", 0.2069, 0, 0.774], ["Sc", "8j", 0.2067, 0.1401, 0.211], ["Te", "2d", 0, 0.5, 0.5], ["Te", "4g", 0, 0.3356, 0], ["Te", "4h", 0, 0.1782, 0.5]], "relaxed_in": "r²SCAN+rVV10", "starting_structure": "a guess, made by putting other elements into another crystal's structure, and relaxing or resizing it with learned potentials"}, "values": {"log_moment_slope_with_log_volume": 1.21, "hydrostatic_bulk_modulus_GPa": 60.5}, "ground_state": {"method": "r²SCAN+rVV10", "program": "dft", "energy_above_hull_meV_per_atom": 6, "magnetic_order": "antiferromagnetic"}, "notes_on_the_results": {"notes": ["With 2% less and more volume (steps of 0.02 in ln V), and the shape and atoms relaxed, in the same magnetic order, the pressure changes by +1.27 and −1.15 GPa, which is a bulk modulus of 60.5 GPa. Each 1% of volume changes a by 0.33%, b by 0.36% and c by 0.32%, and the angles too.", "The integral of the spin density's size, which is 0.14 μB per atom, changes by −2.48% when squeezed and by +2.35% when stretched, so d ln m/d ln V is 1.21.", "Its elastic constants didn't settle whether the structure is mechanically stable, and these results are for it with its symmetry kept.", "The remaining notes are on the crystal's structure and ground state.", "The ground state's bands, in r²SCAN+rVV10, touch or overlap only slightly, and that functional can close a real gap."]}, "run_times": {"this_property": ["r²SCAN+rVV10 relaxation in a fixed cell, 7 runs (24 atoms, 144 k-points, spin-polarised): from 88 s (4 steps) to 6.5 min (5 steps) on 16 vCPUs, summing to 24 min."]}}